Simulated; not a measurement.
{"formula": "Ta3N5", "space_group": "Cmcm", "property": "the gap in a hybrid made for molecules, with unscreened exchange at long range", "method": {"name": "a long-range corrected hybrid, starting from the crystal as relaxed in r²SCAN", "program": "dft", "settings": {"hybrid": "LC-wPBE"}, "run_in": "LC-ωPBE", "as_run": ["The DFT code calculated the crystal as relaxed in r²SCAN, with no atom moved, in LC-ωPBE, which has no exact exchange at short range and 100% at long range, on PBE."], "in_general": "CAM-B3LYP (Yanai et al., 2004) and LC-ωPBE (Vydrov and Scuseria, 2006) lack a crystal's screening. Spin–orbit coupling and zero-point motion are left out. Allowing for those, in our tests CAM-B3LYP's gaps were 1 to 3 eV too wide in semiconductors and main-group oxides, and LC-ωPBE's 4 to 5, reaching 5 and 7 with partly filled d shells. CAM-B3LYP was within about 1 eV in alkali halides and alkaline-earth fluorides. The DFT code gives the levels and the moments. Our own scripts find the band edges, taking levels between the k-mesh's points from a like hybrid of shorter range."}, "notes": ["The DFT code calculated the crystal as relaxed in r²SCAN, with no atom moved, in LC-ωPBE, which has no exact exchange at short range and 100% at long range, on PBE."], "structure": {"cell": {"a": 3.873, "b": 10.261, "c": 10.296}, "sites": [["Ta", "4c", 0, 0.1968, 0.25], ["Ta", "8f", 0, 0.1333, 0.56], ["N", "4c", 0, 0.763, 0.25], ["N", "8f", 0, 0.047, 0.1188], ["N", "8f", 0, 0.3079, 0.0741]], "relaxed_in": "r²SCAN", "starting_structure": "a measured one from the Crystallography Open Database"}, "values": {"band_gap_by_LC-ωPBE_in_eV": 7.14}, "notes_on_the_results": {"notes": ["Band gap (LC-ωPBE): 7.14 eV, indirect, from Γ to the zone-boundary point k = (0, 1, 0). The least direct gap is 7.31 eV, at a point near k = (0, 0.25, 0). r²SCAN's own gap is 1.60 eV, from a point near k = (0.29, 0, 0) to the zone-boundary point k = (0, 1, 0), and its least direct gap is 1.84 eV. Here k is in the reciprocal axes of the conventional cell."]}, "run_times": {"this_calculation": ["LC-ωPBE single point (16 atoms, 81 k-points): 34 s on 16 vCPUs (AMD EPYC).", "The DFT code, double-range-separated hybrid single point with band energies (16 atoms, 81 k-points, bands at 10 k-points): 4.0 min on 16 vCPUs (AMD EPYC).", "Together these used 73 vCPU-minutes."]}}